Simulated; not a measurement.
{"formula": "Y6AuBi2", "space_group": "P-62m", "property": "relaxed structure and formation energy", "method": {"name": "r²SCAN+rVV10", "program": "dft", "known_error": "On compounds with a large volume per atom in our tests, it missed measured formation enthalpies by 0.06 eV per atom and volumes by 1.7% on average. Its competing phases and elements may have used any of our builds. Put on one zero, their energies agreed within 0.13 meV per atom in nine of ten, but about one magnetic run in fifty ended in another state."}, "notes": ["A learned potential took the relaxation's first steps, and DFT finished it. No distortion of lower symmetry was looked for, except any that an order of spins or orbitals brings, so the crystal may be unstable against one.", "The values with spin–orbit coupling rest on a further run, with no atom moved and the spins started along c. All the others leave it out.", "The hull is built from a list of measured and predicted phases of these elements, in the same method. Most of those were relaxed by a learned potential and then loosely by DFT, which in a few left the potential's cell as it was.", "In our tests the cohesive energies of 22 transition metals missed by 0.4 eV per atom on average, and a compound carries its elements' errors in proportion.", "Without spin–orbit coupling, which lowers free atoms of Tl, Pb, Bi and Po, the cohesive energy is too high.", "The states at the Fermi level are averaged over about 0.1 eV.", "A label such as Y1 counts that element's sites, in the structure's order.", "The formation energy is relative to hcp Y (ferromagnetic in r²SCAN+rVV10, unlike the real metal; the moments lower that metal by about 40 meV per Y atom), fcc Au and rhombohedral Bi.", "Our list of phases has no other structure of this formula, so none was compared.", "r²SCAN+rVV10 can give a metal moments that are too large, or that the real one lacks, and can choose the wrong order."], "structure": {"cell": {"a": 8.393, "c": 4.219}, "sites": [["Y", "3f", 0.4035, 0, 0], ["Y", "3g", 0.7564, 0, 0.5], ["Au", "1a", 0, 0, 0], ["Bi", "2d", "1/3", "2/3", 0.5]], "relaxed_in": "r²SCAN+rVV10", "before_relaxation": {"source": "a calculated one from the Alexandria database", "space_group": "P-62m", "cell": {"a": 8.513, "c": 4.174}, "sites": [["Y", "3f", 0.3999, 0, 0], ["Y", "3g", 0.7536, 0, 0.5], ["Au", "1a", 0, 0, 0], ["Bi", "2d", "1/3", "2/3", 0.5]]}}, "values": {"formation_energy_eV_per_atom": -0.762, "energy_above_hull_meV_per_atom": 0, "cohesive_energy_eV_per_atom": 4.65, "band_gap_eV": 0.0, "states_at_fermi_level_per_eV_per_atom": 0.57, "unenhanced_sommerfeld_coefficient_mJ_per_K2_per_mol_of_atoms": 1.34, "density_g_per_cm3": 7.41, "volume_Å3_per_atom": 28.6, "magnetic_order": "ferromagnetic", "kind_of_order_is_decided_in_this_method": true, "net_moment_μB_per_formula_unit": 5.2, "formation_energy_with_spin_orbit_eV_per_atom": -0.757, "band_gap_with_spin_orbit_eV": 0.0, "states_at_fermi_level_with_spin_orbit_per_eV_per_atom": 0.59, "dimensions_of_bonding": 3, "is_polar": false, "nearest_neighbours_Å": {"Y–Au": 2.94, "Y–Bi": 3.24}, "neighbours": {"Y1": "4 Bi at 3.31 Å, 1 Au at 3.39 Å and 6 Y (4 at 3.63 and 2 at 3.64 Å)", "Y2": "2 Au at 2.94 Å (92° apart), 2 Bi at 3.24 Å and 8 Y (2 at 3.54, 4 at 3.63 and 2 at 3.64 Å)", "Au": "9 Y (6 at 2.94 and 3 at 3.39 Å)", "Bi": "9 Y (3 at 3.24 and 6 at 3.31 Å)"}, "lowest_mixture_of_other_formulas": [{"formula": "Y5Bi3", "space_group": "Pnma", "share_of_atoms": 0.593, "formation_energy_eV_per_atom": -0.889, "structure_is_from": "the Materials Project"}, {"formula": "Y2Au", "space_group": "Pnma", "share_of_atoms": 0.333, "formation_energy_eV_per_atom": -0.695, "structure_is_from": "the Materials Project"}, {"formula": "Y", "share_of_atoms": 0.074}], "energy_above_that_mixture_meV_per_atom": -4}, "run_times": {"relaxation_and_ground_state": ["The learned potential PET-MAD, first guess at the structure, which DFT may not use (9 atoms): 10 s on 4 vCPUs (Intel Xeon).", "r²SCAN+rVV10 single point, 4 runs (9 atoms): from 13 s (250 k-points, light settings) to 35 s (250 k-points, spin-polarised, light settings) on 4 vCPUs (AMD EPYC), summing to 1.7 min.", "r²SCAN+rVV10 single point, 7 runs (spin-polarised): from 15 s (9 atoms, 360 k-points, light settings) to 86 s (18 atoms, 180 k-points, light settings) on 16 vCPUs (AMD EPYC), summing to 5.0 min.", "r²SCAN+rVV10 relaxation, 4 runs (spin-polarised): from 21 s (9 atoms, 225 k-points, 5 steps) to 1.8 min (18 atoms, 216 k-points, 4 steps) on 16 vCPUs (AMD EPYC), summing to 4.1 min.", "r²SCAN+rVV10 single point, 3 runs (18 atoms, spin-polarised, light settings): from 2.9 min (5×5×5 k-mesh) to 5.1 min (180 k-points) on 16 vCPUs (AMD EPYC), summing to 12 min.", "r²SCAN+rVV10 single point with band energies (9 atoms, 432 k-points, bands at 98 k-points, spin-polarised): 36 s on 16 vCPUs (AMD EPYC).", "r²SCAN+rVV10 single point with density of states (9 atoms, 112 k-points, 896-point k-mesh for the density of states, spin-polarised): 14 s on 16 vCPUs (AMD EPYC).", "r²SCAN+rVV10+SOC single point with density of states (9 atoms, 112 k-points, 896-point k-mesh for the density of states): 40 s on 16 vCPUs (AMD EPYC).", "Together these used 6.3 vCPU-hours."]}}